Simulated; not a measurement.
{"formula": "RbK2Au3As2", "space_group": "R-3m", "property": "relaxed structure and formation energy", "method": {"name": "r²SCAN+rVV10", "program": "dft"}, "notes": ["A learned potential took the relaxation's first steps, and DFT finished it. No distortion of lower symmetry was looked for, except any that an order of spins or orbitals brings, so the crystal may be unstable against one.", "The values with spin–orbit coupling rest on a further run, with no atom moved. All the others leave it out.", "The hull is built from a list of measured and predicted phases of these elements, in the same method. Most of those were relaxed by a learned potential and then loosely by DFT, which in a few left the potential's cell as it was.", "In our tests the cohesive energies of 22 transition metals missed by 0.4 eV per atom on average, and a compound carries its elements' errors in proportion.", "The formation energy is relative to bcc Rb, bcc K, fcc Au and grey As.", "Our list of phases has no other structure of this formula, so none was compared.", "The gap in r²SCAN+rVV10 is typically 20 to 30% too narrow, by our tests.", "With spin–orbit coupling a gap in r²SCAN+rVV10 is usually too narrow, so it needn't be nearer the real one than the gap without."], "values": {"formation_energy_eV_per_atom": -0.557, "energy_above_hull_meV_per_atom": 0, "cohesive_energy_eV_per_atom": 3.09, "band_gap_eV": 1.12, "gap_is_direct": true, "least_direct_gap_eV": 1.12, "density_g_per_cm3": 6.89, "volume_Å3_per_atom": 27.26, "magnetic_order": "none", "formation_energy_with_spin_orbit_eV_per_atom": -0.55, "band_gap_with_spin_orbit_eV": 0.84, "least_direct_gap_with_spin_orbit_eV": 0.84, "dimensions_of_bonding": 3, "is_polar": false, "nearest_neighbours_Å": {"Au–As": 2.51, "K–As": 3.28, "Rb–Au": 3.82}, "neighbours": {"Rb": "6 Au at 3.82 Å, 6 As at 3.86 Å and 6 K at 3.89 Å", "K": "4 As (1 at 3.28 and 3 at 3.52 Å), 1 K at 3.45 Å, 6 Au at 3.50 Å and 3 Rb at 3.89 Å", "Au": "2 As at 2.51 Å (180° apart), 4 Au at 3.04 Å, 4 K at 3.50 Å and 2 Rb at 3.82 Å", "As": "3 Au at 2.51 Å, 4 K (1 at 3.28 and 3 at 3.52 Å) and 3 Rb at 3.86 Å"}, "lowest_mixture_of_other_formulas": [{"formula": "K3Au3As2", "space_group": "R-3m", "share_of_atoms": 0.667, "formation_energy_eV_per_atom": -0.541, "structure_is_by_analogy": true}, {"formula": "Rb3Au3As2", "space_group": "R-3m", "share_of_atoms": 0.333, "formation_energy_eV_per_atom": -0.547, "structure_is_by_analogy": true}], "energy_above_that_mixture_meV_per_atom": -14}, "structure": {"cell": {"a": 6.089, "c": 20.375}, "sites": [["Rb", "3a", 0, 0, 0], ["K", "6c", 0, 0, 0.4154], ["Au", "9d", 0.5, 0, 0.5], ["As", "6c", 0, 0, 0.2547]], "relaxed_in": "r²SCAN+rVV10", "before_relaxation": {"source": "a calculated one, made by putting other elements into a structure from the Materials Project or the Crystallography Open Database and relaxing it with the learned potential PET-OMat", "space_group": "R-3m", "cell": {"a": 6.386, "c": 20.379}, "sites": [["Rb", "3a", 0, 0, 0], ["K", "6c", 0, 0, 0.4143], ["Au", "9d", 0.5, 0, 0.5], ["As", "6c", 0, 0, 0.2512]]}}, "notes_on_the_results": {"notes": ["The relaxed crystal is itself among the listed phases, one from OQMD.", "No moments survive from a start with parallel spins.", "The band gap is direct, at the zone-boundary point k = (0, 0, 1.5). Here k is in the reciprocal axes of the conventional cell."], "on_the_method": {"known_error": "On compounds with a large volume per atom in our tests, it missed measured formation enthalpies by 0.06 eV per atom and volumes by 1.7% on average. Its competing phases and elements may have used any of our builds. Put on one zero, their energies agreed within 0.13 meV per atom in nine of ten, but about one magnetic run in fifty ended in another state."}}, "run_times": {"relaxation_and_ground_state": ["The learned potential PET-MAD, first guess at the structure, which DFT may not use (8 atoms): 12 s on 4 vCPUs (AMD EPYC).", "r²SCAN+rVV10 single point, 3 runs (8 atoms): from 6 s (36 k-points) to 11 s (196 k-points) on 4 vCPUs (Intel Xeon), summing to 24 s.", "r²SCAN+rVV10 relaxation (8 atoms, 50 k-points, 6 steps): 10 s on 4 vCPUs (Intel Xeon).", "r²SCAN+rVV10 single point with band energies, 2 runs (8 atoms, 50 k-points): 9 s (bands at 12 k-points) and 12 s (bands at 48 k-points) on 4 vCPUs (Intel Xeon).", "r²SCAN+rVV10+SOC single point with band energies (8 atoms, 36 k-points, bands at 6 k-points): 13 s on 4 vCPUs (Intel Xeon).", "r²SCAN+rVV10+SOC single point with band energies (8 atoms, 36 k-points, with a search for the band edges over many further k-points): 16 s on 16 vCPUs (Intel Xeon).", "Together these used 9.6 vCPU-minutes."]}}